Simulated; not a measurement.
{"formula": "Mo2AlC", "space_group": "P6_3/mmc", "property": "orbital make-up of the electronic states", "method": {"name": "r²SCAN, with Löwdin's projections of the states", "program": "our DFT code", "known_error": "In our tests on 61 crystals, our DFT code and VASP agreed within 0.05 eV on a centre and 1 point on a share nine times in ten, but another choice of orbitals often changes a share by 10 to 60% of itself, and typically moves a centre by 0.1 eV, or by 0.3 for an early metal's d and 0.7 for a metal's p."}, "notes": ["Our DFT code projects the states on free atoms' orbitals, made orthogonal by Löwdin's method, and our own script averages over energy, so counts and shares are approximate.", "A shell's centre is the mean energy of the middle 80% of its filled states, over all its element's atoms, and its marks are the means around their 10% and 90% points. Its count includes its share of the bonds, so a formally empty shell has one too.", "Energies are from the Fermi level, and states are counted down to −17 eV. A shell may have gaps between its marks, so its centre is a mean and needn't be a level. Weight in a distant band can pull a mark far out, and the centre too.", "Densities of states are of both spins, and are converged to about 5%, except beside narrow peaks and in dips. Those at the Fermi level are averaged over about 0.1 eV, so beside a steep edge they take in its tail.", "The rest of the states lies in shells that aren't named, such as most elements' outer s, or in no orbital, as between the atoms. Most metals' empty p shells aren't projected on, so their neighbours' counts and shares take in part of that weight."], "values": {"filled_shells": {"Mo 4d": {"electrons_per_atom": 5.2, "centre_eV": -3.53, "lower_mark_eV": -7.8, "upper_mark_eV": -0.6}, "Al 3p": {"electrons_per_atom": 2.1, "centre_eV": -3.79, "lower_mark_eV": -7.5, "upper_mark_eV": -1.8}, "C 2p": {"electrons_per_atom": 3.1, "centre_eV": -5.78, "lower_mark_eV": -7.2, "upper_mark_eV": -3.8}}, "states_at_the_fermi_level_per_eV_per_atom": 0.43, "mean_states_per_eV_per_atom_in_ranges_from_the_fermi_level": {"−1.5 to 0 eV": 0.44, "−0.3 to 0 eV": 0.48, "0 to 0.3 eV": 0.5, "0 to 1.5 eV": 0.72}, "shares_at_the_fermi_level_percent": {"Mo 4d": 86, "Al 3p": 6, "C 2p": 3, "the rest": 4}, "states_at_the_fermi_level_per_eV_per_atom_of_its_element": {"Mo 4d": 0.74, "Al 3p": 0.1, "C 2p": 0.056}}, "structure": {"cell": {"a": 3.011, "c": 13.454}, "sites": [["Mo", "4f", "1/3", "2/3", 0.5893], ["Al", "2c", "1/3", "2/3", 0.25], ["C", "2a", 0, 0, 0]], "relaxed_in": "r²SCAN", "starting_structure": "a calculated one, made by putting other elements into a structure from the Materials Project or the Crystallography Open Database and relaxing it with the learned potential PET-OMat"}, "ground_state": {"method": "r²SCAN", "program": "our DFT code", "energy_above_hull_meV_per_atom": 65, "magnetic_order": "none"}, "notes_on_the_results": {"notes": ["Within 1.5 eV of the Fermi level the density of states, per eV and atom and averaged over about 0.1 eV, is highest (0.98) at +1.00 eV. Within 1.5 eV of the Fermi level it is lowest (0.34) at −0.80 eV."]}, "run_times": {"this_property": ["Our DFT code, r²SCAN single point with density of states (8 atoms, 588 k-points, 3,125-point k-mesh for the density of states): 26 s on 4 vCPUs (AMD EPYC)."]}}